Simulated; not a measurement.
{"reaction": "ZnH(vinyl) → Zn + C2H4", "what": "Reductive elimination of H–vinyl from hydrido(vinyl)zinc, in the gas", "ligands": {"vinyl": "vinyl"}, "about": "Each species is calculated as one uncharged molecule in vacuum, in its lowest form found, whatever its form in a real solid, liquid or vapour. Molecules are chosen to fill series, and some have never been made.", "series": ["Reductive elimination of H–vinyl from MH(vinyl), in the gas", "Reductive elimination of H–X from ZnHX, in the gas"], "method": {"program": "The DFT code, in Gaussian basis sets, with all electrons and scalar relativity (X2C).", "structures": "Shapes, conformers and spins were searched with the learned potential OrbMol-v2. The lowest few of each spin were then relaxed in PBE0-D3(BJ), which also gave the harmonic vibrations. That used x2c-TZVPPall on C and H, and the energies' basis on other atoms.", "energies": "Single points on those structures, each with a search for lower electronic states, in x2c-TZVPPall (quadruple zeta from K on) with added diffuse functions, and with no counterpoise correction. Open shells are unrestricted, and so is a singlet where that lowers it. Each species has the spin that is lowest in ωB97M-V, which is the main method. ωB97M(2) is a double hybrid.", "CCSD(T)": "On restricted Hartree–Fock orbitals, in x2c-TZVPPall, plus MP2's change on going to x2c-QZVPPall with added diffuse functions. Hf to Hg instead have cc-pwCVTZ-PP and cc-pwCVQZ-PP, with core potentials. The valence is correlated, with any shells just under it, and the rest is frozen. It isn't extrapolated to a complete basis.", "thermal_terms": "An ideal gas at 1 bar, of rigid rotors with PBE0-D3(BJ)'s unscaled harmonic vibrations. The entropy of modes under about 100 cm⁻¹ is damped by Grimme's formula. Only one conformer counts, so entropies and free energies of floppy molecules are rough. All the methods share these terms, and the spin–orbit shift.", "charges_and_bond_orders": "Intrinsic charges and spin populations come from the DFT code's own form of intrinsic atomic orbitals, and bond orders are Wiberg–Mayer indices in similar orbitals.", "spin_orbit_coupling": "Only degenerate radicals' first-order lowering is counted, from their PBE0 orbitals, or for a free atom from the DFT code's built-in PBE atom."}, "check_against_measurements": "This reaction counts as unchecked, as the check had too few cases like it. On 16 measured enthalpies of reductive elimination (of H2, CH4, SiH4 or a halogen, mostly from groups 13 and 14), ωB97M-V is off by a mean of 11 kJ/mol (3.7%), and passes the marks that were set beforehand.", "check_of_the_search": "Of 139 random reactions that were searched again, with 2.5 times the effort and other random starts, 0 of 263 species and 2 of 32 saddles came out over 4 kJ/mol lower. The largest fall in a barrier was 41 kJ/mol (13%). The reaction enthalpies moved by a mean of 0.1 kJ/mol (0.04%). That leaves out 1 whose repeat hadn't ended.", "doubts": ["Some of these results are doubtful; see the notes after them."], "products_less_reactants": {"enthalpy_at_298_K_kJ_per_mol": {"ωB97M-V": -30.6, "PBE0-D3(BJ)": -29.4, "r²SCAN-D4": -13.6, "ωB97M(2)": -27.2, "CCSD(T)": -21.8}, "agreement": "The 5 values agree on its sign. They span 17 kJ/mol, or 55% of ωB97M-V's.", "its_parts_kJ_per_mol": {"ωB97M-V electronic energy": -41.7, "spin–orbit shift": 0.0, "PBE0-D3(BJ) zero-point energy": 8.6, "heating to 298 K": 2.5}, "PBE0-D3(BJ)_entropy_at_298_K_J_per_mol_K": 94, "ωB97M-V_Gibbs_energy_at_1_bar_kJ_per_mol": {"298 K": -59, "500 K": -77, "700 K": -95}, "D3(BJ)_dispersion's_part_of_PBE0's_value_kJ_per_mol": 4.3}, "barrier": {"path": "One step, in the reactant's spin, in which a hydrogen moves from the centre to the ligand, which leaves. No other mechanism was searched, and one may be faster.", "search": "It's the lowest found in 24 tries with the learned potential OrbMol-v2, refined in PBE0-D3(BJ). It was followed downhill to both sides in PBE0-D3(BJ) too.", "check_against_measurements": "This reaction counts as unchecked, as the check had too few cases like it. A check on 9 measured activation energies (of β-hydride elimination from alkyls of B, Al and Ga, and of the decay of SiH4, Si2H6 and GeH4) missed its marks, as only 5 gave a saddle in PBE0. With ωB97M-V added for such saddles, 9 of the same cases give one, and ωB97M-V is off by a mean of 10 kJ/mol (6.3%), and most on Si2H6, whose saddle lies under its products. Its changes between like molecules are 83% off, and too few are clear for a verdict.", "from_the_separate_reactants_to_the_saddle_without_tunnelling": {"enthalpy_at_298_K_kJ_per_mol": {"ωB97M-V": 328.6, "PBE0-D3(BJ)": 300.7, "r²SCAN-D4": 287.6, "ωB97M(2)": 329.9}, "agreement": "The 4 values agree on its sign. They span 42 kJ/mol, or 13% of ωB97M-V's.", "no_value": {"CCSD(T)": "A species has opposed spins, which this run wasn't set up to hold."}, "its_parts_kJ_per_mol": {"ωB97M-V electronic energy": 341.9, "spin–orbit shift": 0.0, "PBE0-D3(BJ) zero-point energy": -13.6, "heating to 298 K": 0.2}, "PBE0-D3(BJ)_entropy_at_298_K_J_per_mol_K": 9, "ωB97M-V_Gibbs_energy_at_1_bar_kJ_per_mol": {"298 K": 326, "500 K": 324, "700 K": 323}, "D3(BJ)_dispersion's_part_of_PBE0's_value_kJ_per_mol": -0.7}, "saddle_in_PBE0-D3(BJ)": {"imaginary_wavenumber_cm⁻¹": 1110, "breaking": [{"bond": "Zn–H", "length_Å": 1.762, "order": 0.21}, {"bond": "Zn–C", "length_Å": 1.97, "order": 0.52}], "forming": [{"bond": "C–H", "length_Å": 1.853, "order": 0.33}], "moving_hydrogen's_intrinsic_charge_e": -0.18, "centre's_intrinsic_charge_e": 0.8, "atoms_Å": "Zn 0.000 0.000 0.000; H 0.750 -1.476 -0.602; C 1.844 0.203 -2.331; C 0.614 -0.130 -1.867; H 2.166 -0.036 -3.342; H 2.578 0.710 -1.712; H -0.056 -0.665 -2.541"}}, "rates": {"method": "Transition-state theory for this one path, with no tunnelling or recrossing. It's capped where the step or its reverse would outrun the collisions of hard spheres 5 Å across. It's the forward rate alone, in the high-pressure limit, so a small molecule at a reactor's pressure can be far slower, and a surface far faster. The rates aren't checked against measurements, and an error of 10 kJ/mol changes one 8-fold at 300 °C. The methods share their entropies, whose error can be tenfold too, and isn't in the spread.", "200 °C": {"log10_of_the_rate_per_s": {"ωB97M-V": -22.8, "PBE0-D3(BJ)": -19.8, "r²SCAN-D4": -18.3, "ωB97M(2)": -23.0}, "spread_across_methods_in_powers_of_ten": 4.7, "in_ωB97M-V": {"set_by": "the saddle", "ΔH_kJ_per_mol": 329, "log10_of_the_prefactor_of_exp(−ΔH/RT)_per_s": 13.4}}, "300 °C": {"log10_of_the_rate_per_s": {"ωB97M-V": -16.4, "PBE0-D3(BJ)": -13.9, "r²SCAN-D4": -12.7, "ωB97M(2)": -16.5}, "spread_across_methods_in_powers_of_ten": 3.9, "in_ωB97M-V": {"set_by": "the saddle", "ΔH_kJ_per_mol": 329, "log10_of_the_prefactor_of_exp(−ΔH/RT)_per_s": 13.5}}, "400 °C": {"log10_of_the_rate_per_s": {"ωB97M-V": -11.9, "PBE0-D3(BJ)": -9.7, "r²SCAN-D4": -8.7, "ωB97M(2)": -12.0}, "spread_across_methods_in_powers_of_ten": 3.3, "in_ωB97M-V": {"set_by": "the saddle", "ΔH_kJ_per_mol": 329, "log10_of_the_prefactor_of_exp(−ΔH/RT)_per_s": 13.6}}}, "species": [{"species": "ZnH(vinyl)", "name": "hydrido(vinyl)zinc", "formula": "C2H4Zn", "spin": "singlet", "starts_relaxed": {"by the learned potential": 32, "by DFT, until clearly higher": 3}, "in_PBE0-D3(BJ)": {"bonds_to_the_centre": [{"ligand": "H", "count": 1, "distances_Å": {"Zn–H": 1.522}, "bond_order": 0.56, "relaxed_force_constant_N_per_m": 224, "ligand's_intrinsic_charge_e": -0.51}, {"ligand": "vinyl", "count": 1, "distances_Å": {"Zn–C": 1.914}, "bond_order": 0.48, "relaxed_force_constant_N_per_m": 244, "ligand's_intrinsic_charge_e": -0.6}], "angles_degrees": {"C–Zn–H": [179]}, "centre's_charge_e": {"intrinsic": 1.11, "Bader": 0.79}, "dipole_moment_D": 0.44, "highest_filled_level_eV": -7.65, "orbital_gap_eV": 6.77, "zero_point_energy_kJ_per_mol": 125.5, "entropy_at_298_K_J_per_mol_K": 286, "strongest_harmonic_infrared_bands_[cm⁻¹,km/mol]": [[487, 63], [545, 103], [575, 33], [994, 40], [1959, 206]], "atoms_Å": "Zn 0.000 0.000 0.000; H -0.343 -0.330 1.446; C 1.506 1.167 -2.154; C 0.452 0.425 -1.811; H 1.746 1.394 -3.191; H 2.189 1.589 -1.421; H -0.162 0.057 -2.633"}}, {"species": "Zn", "name": "zinc atom", "formula": "Zn", "spin": "singlet", "spins_tried": ["singlet", "triplet"], "in_PBE0-D3(BJ)": {"dipole_moment_D": 0.0, "highest_filled_level_eV": -6.69, "orbital_gap_eV": 6.14, "zero_point_energy_kJ_per_mol": 0.0, "entropy_at_298_K_J_per_mol_K": 161, "atoms_Å": "Zn 0.000 0.000 0.000"}}, {"species": "C2H4", "name": "ethylene", "formula": "C2H4", "smiles": "C=C", "spin": "singlet"}], "notes_on_the_results": {"doubts": ["In ωB97M-V, the saddle is a mixture of spins (⟨S²⟩ is 0.96, against 0.00 for a pure singlet), and its energy isn't corrected for that."]}, "run_times": ["search over shapes, conformers and spins, with the learned potential OrbMol-v2, 2 runs (6 to 7 atoms): 14 to 30 s each on 4 vCPUs (AMD EPYC).", "PBE0-D3(BJ) relaxations and vibrations, in the DFT code, 3 runs (1 to 7 atoms): 7 to 75 s each on 4 vCPUs (AMD EPYC).", "single points in four functionals, with PBE0's charges and bond orders, in the DFT code, 4 runs (1 to 7 atoms): 11 to 89 s each on 4 vCPUs (AMD EPYC).", "CCSD(T) in a triple-zeta basis, and MP2 in a quadruple-zeta one, in the DFT code, 2 runs (7 atoms): 27 to 32 s each on 8 vCPUs (AMD EPYC).", "CCSD(T) in a triple-zeta basis, and MP2 in a quadruple-zeta one, in the DFT code, 2 runs (1 to 6 atoms): 3 to 5 s each on 4 vCPUs (AMD EPYC).", "search for the saddle point, with the learned potential OrbMol-v2 (7 atoms): 63 s on 4 vCPUs (Intel Xeon).", "PBE0-D3(BJ) saddle search and vibrations, in the DFT code (7 atoms): 465 s on 4 vCPUs (AMD EPYC)."]}